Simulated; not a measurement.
{"formula": "CsSbS6", "space_group": "P2_1/c", "property": "orbital make-up of the electronic states", "method": {"name": "r²SCAN+rVV10, with Löwdin's projections of the states", "program": "our DFT code", "known_error": "In our tests on 61 crystals, our DFT code and VASP agreed within 0.05 eV on a centre and 1 point on a share nine times in ten, but another choice of orbitals often changes a share by 10 to 60% of itself, and typically moves a centre by 0.1 eV, or by 0.3 for an early metal's d and 0.7 for a metal's p."}, "notes": ["Our DFT code projects the states on free atoms' orbitals, made orthogonal by Löwdin's method, and our own script averages over energy, so counts and shares are approximate.", "A shell's centre is the mean energy of the middle 80% of its filled states, over all its element's atoms, and its marks are the means around their 10% and 90% points. Its count includes its share of the bonds, so a formally empty shell has one too.", "Energies are from the valence-band top, and states are counted down to −17 eV. A shell may have gaps between its marks, so its centre is a mean and needn't be a level. Weight in a distant band can pull a mark far out, and the centre too.", "The shares of the highest filled and the lowest empty state are means over any states that are degenerate with them. Those within 0.3 eV can differ, since a flatter band nearby can outweigh that state.", "The rest of the states lies in shells that aren't named, such as most elements' outer s, or in no orbital, as between the atoms. Most metals' empty p shells aren't projected on, so their neighbours' counts and shares take in part of that weight.", "The empty d shell of Cs isn't projected on, so the other atoms' shares take in part of that weight.", "These states are calculated without spin–orbit coupling, which would split Cs 5p and Sb 5p.", "The remaining notes are on the crystal's structure and ground state.", "The gap in r²SCAN+rVV10 is typically 20 to 30% too narrow, by our tests."], "values": {"filled_shells": {"Cs 5p": {"electrons_per_atom": 6.0, "centre_eV": -7.9, "lower_mark_eV": -8.0, "upper_mark_eV": -7.6}, "Sb 5s": {"electrons_per_atom": 1.8, "centre_eV": -8.1, "lower_mark_eV": -13.4, "upper_mark_eV": -1.6}, "Sb 5p": {"electrons_per_atom": 2.5, "centre_eV": null, "lower_mark_eV": null, "upper_mark_eV": -1.0}, "S 3p": {"electrons_per_atom": 4.3, "centre_eV": -3.16, "lower_mark_eV": -7.9, "upper_mark_eV": -0.7}}, "shares_within_0.3_eV_of_the_valence_band_top_percent": {"S 3p": 86, "Sb 5p": 5, "Sb 5s": 4, "the rest": 5}, "shares_within_0.3_eV_of_the_conduction_band_bottom_percent": {"S 3p": 52, "Sb 5p": 25, "Sb 5s": 2, "the rest": 21}, "shares_of_the_highest_filled_state_percent": {"S 3p": 86, "Sb 5p": 6, "Sb 5s": 3, "the rest": 5}, "shares_of_the_lowest_empty_state_percent": {"Sb 5p": 54, "S 3p": 30, "Sb 5s": 3, "the rest": 14}}, "structure": {"cell": {"a": 5.891, "b": 14.326, "c": 11.452, "beta": 109.07}, "sites": [["Cs", "4e", 0.2333, 0.0899, 0.3132], ["Sb", "4e", 0.4144, 0.0964, 0.8847], ["S", "4e", 0.0832, 0.1906, 0.572], ["S", "4e", 0.16, 0.615, 0.6191], ["S", "4e", 0.2268, 0.7269, 0.7381], ["S", "4e", 0.2576, 0.681, 0.9145], ["S", "4e", 0.2465, 0.0654, 0.6348], ["S", "4e", 0.3796, 0.5706, 0.3756]], "relaxed_in": "r²SCAN+rVV10", "starting_structure": "a calculated one from the Materials Project"}, "ground_state": {"method": "r²SCAN+rVV10", "program": "our DFT code", "energy_above_hull_meV_per_atom": 0, "magnetic_order": "none"}, "notes_on_the_results": {"notes": ["Part of Sb 5p lies far down, among the s bands, which pull its lower mark down to −11.5 eV, and can pull its centre too, which comes out at −3.92 eV, so neither is given as a value.", "The highest energy at which Cs 5p holds most of the states is −7.78 eV, and the next band begins 0.10 eV above that."]}, "run_times": {"this_property": ["Our DFT code, r²SCAN+rVV10 single point with density of states (32 atoms, 45 k-points, 200-point k-mesh for the density of states): 2.0 min on 16 vCPUs (AMD EPYC)."]}}